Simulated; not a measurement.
{"formula": "MoTe2", "space_group": "P6_3/mmc", "property": "a dopant's or impurity's charge states, levels and formation energy", "of": {"defect": "Pd on Mo's site"}, "series": ["Guests on Mo's site in MoTe2 (P6_3/mmc)", "Pd on Mo's site in different crystals"], "results": {"r²SCAN+rVV10": {"method": {"name": "r²SCAN+rVV10 supercell at one k-point, searched from several starting structures in PBEsol, corrected for its size, and set against HSE06's band edges, with the energies of the states that are stable or nearly so from a larger supercell of 114 atoms at four k-points", "program": "VASP 6.6.1 for the supercells and the alignment of the band edges, and our DFT code for the host's permittivities, gap in HSE06 and competing phases, with our own scripts for the search, the relaxations and the size correction", "known_error": "As it's run here, against 33 measured levels of 4d and 5d metals on a site (21 in Si or Ge), this method was 0.18 eV off on average, or 14% of the gap (35% at worst), and mostly too high, where guessing mid-gap is 26% off. Any that it didn't find in the gap (5) count as at its edge. That passed our mark. The tests of the method as it's run here weren't blind: the calculation, and our rules for which values count, were refined after results on those cases had been seen, though nothing was fitted to them. Formation energies were checked only for 8 interstitial 3d metals in Si, and were 0.43 eV (16%) from measured ones on average, and mostly too low.", "formation_energies": "They are VASP's, all lowered by 0.01 eV, which is our DFT code's difference from it on single points at a charge of 0, each with its own elements. That is because VASP's PAW files here are lighter."}, "values": {"host_band_gap_in_HSE06_eV": 1.19, "stable_charges": [1, 0, -1, -2], "further_charges_may_be_stable": true, "transition_levels": [{"charges": "+1/0", "above_valence_band_eV": 0.45, "below_conduction_band_eV": 0.74}, {"charges": "0/-1", "above_valence_band_eV": 0.78, "below_conduction_band_eV": 0.41}, {"charges": "-1/-2", "above_valence_band_eV": 1.02, "below_conduction_band_eV": 0.17}], "formation_energy_with_fermi_level_at_valence_band_top_eV": {"+1": 1.77, "0": 2.22, "-1": 3.0, "-2": 4.02, "-3": 5.37, "-4": 7.22}, "formation_energy_with_fermi_level_in_mid_gap_eV": 2.22, "growth_for_these_energies": {"favours_the_defect": "most", "chemical_potentials_from_elements_at_0_K_eV": {"Pd": -0.45, "Mo": -0.32}, "in_equilibrium_with": ["solid PdTe₂ from the Materials Project"]}, "unpaired_electrons": {"+1": 1, "0": null, "-1": null, "-2": null}}, "bader_charges": {"method": "Bader's partition of r²SCAN+rVV10's density in our DFT code, on VASP's structures and spins, in units of e. They are usually much smaller than formal charges.", "by_the_cell's_charge": {"+2": {"guest": -0.22, "atom_that_it_replaces": 0.68, "nearest_neighbours": [{"element": "Te", "count": 6, "mean_charge": -0.1, "in_the_perfect_crystal": -0.34}]}, "+1": {"guest": -0.22, "atom_that_it_replaces": 0.68, "nearest_neighbours": [{"element": "Te", "count": 6, "mean_charge": -0.14, "in_the_perfect_crystal": -0.34}]}, "0": {"guest": -0.21, "atom_that_it_replaces": 0.68, "nearest_neighbours": [{"element": "Te", "count": 6, "mean_charge": -0.18, "in_the_perfect_crystal": -0.34}]}, "−1": {"guest": -0.22, "atom_that_it_replaces": 0.68, "nearest_neighbours": [{"element": "Te", "count": 6, "mean_charge": -0.21, "in_the_perfect_crystal": -0.34}]}, "−2": {"guest": -0.24, "atom_that_it_replaces": 0.68, "nearest_neighbours": [{"element": "Mo", "count": 2, "mean_charge": 0.68, "in_the_perfect_crystal": 0.68}, {"element": "Te", "count": 5, "mean_charge": -0.26, "in_the_perfect_crystal": -0.34}]}}}, "second_code": {"method": "Our DFT code repeated the stable states in r²SCAN+rVV10 as single points on VASP's structures and spins, with its own PAW files and its own energies of the elements. It then searched each for a lower electronic state, with the spin free and the atoms held. The structures, the band edges, any change in a larger supercell and any hydrogen-like estimate are taken from the first calculation, so those aren't checked.", "levels_above_valence_band": {"(+1/0)": {"VASP_eV": 0.45, "dft_eV": 0.45, "difference_as_percent_of_the_gap": 0.2}, "(0/−1)": {"VASP_eV": 0.78, "dft_eV": 0.79, "difference_as_percent_of_the_gap": 0.3}, "(−1/−2)": {"VASP_eV": 1.02, "dft_eV": 1.03, "difference_as_percent_of_the_gap": 0.8}}, "formation_energy_from_the_elements_in_mid_gap": {"VASP_eV": 2.1, "dft_eV": 2.09, "difference_as_percent": -0.5}, "search_by_charge": {"+2": "It found no state more than 0.05 eV lower.", "+1": "It found no state more than 0.05 eV lower.", "0": "It found no state more than 0.05 eV lower.", "−1": "It found no state more than 0.05 eV lower.", "−2": "It found no state more than 0.05 eV lower."}}}, "HSE06": {"method": {"name": "HSE06 supercell at one k-point, with the atoms relaxed from where r²SCAN+rVV10 left them after a search in PBEsol, and corrected for its size, with r²SCAN+rVV10's changes of energy in a larger supercell of 114 atoms at four k-points", "program": "Our DFT code, after the semilocal runs in VASP 6.6.1, with our own scripts for the search, the relaxations and the size correction", "known_error": "As it's run here, against 33 measured levels of 4d and 5d metals on a site (21 in Si or Ge), this method was 0.12 eV off on average, or 10% of the gap (32% at worst), and mostly too high, where guessing mid-gap is 26% off. Any that it didn't find in the gap (6) count as at its edge. That passed our mark. The tests of the method as it's run here weren't blind: the calculation, and our rules for which values count, were refined after results on those cases had been seen, though nothing was fitted to them."}, "values": {"host_band_gap_eV": 1.21, "stable_charges": null, "transition_levels": [{"charges": "+2/+1", "above_valence_band_eV": null, "below_conduction_band_eV": null}, {"charges": "+1/0", "above_valence_band_eV": null, "below_conduction_band_eV": null}, {"charges": "0/-1", "above_valence_band_eV": null, "below_conduction_band_eV": null}, {"charges": "-1/-2", "above_valence_band_eV": null, "below_conduction_band_eV": null}]}}, "DD-RSH-CAM": {"method": {"name": "DD-RSH-CAM supercell at one k-point, with the atoms relaxed from where r²SCAN+rVV10 left them after a search in PBEsol, and corrected for its size, with r²SCAN+rVV10's changes of energy in a larger supercell of 114 atoms at four k-points", "program": "Our DFT code, after the semilocal runs in VASP 6.6.1, with our own scripts for the search, the relaxations and the size correction", "known_error": "As it's run here, against 31 measured levels of 4d and 5d metals on a site (21 in Si or Ge), this method was 0.17 eV off on average, or 13% of the gap (32% at worst), and mostly too high, where guessing mid-gap is 25% off. Any that it didn't find in the gap (6) count as at its edge. That passed our mark. It gave no value for 2 more. The tests of the method as it's run here weren't blind: the calculation, and our rules for which values count, were refined after results on those cases had been seen, though nothing was fitted to them."}, "values": {"host_band_gap_eV": 1.14, "stable_charges": null, "transition_levels": [{"charges": "+2/+1", "above_valence_band_eV": null, "below_conduction_band_eV": null}, {"charges": "+1/0", "above_valence_band_eV": null, "below_conduction_band_eV": null}, {"charges": "0/-1", "above_valence_band_eV": null, "below_conduction_band_eV": null}, {"charges": "-1/-2", "above_valence_band_eV": null, "below_conduction_band_eV": null}]}}}, "formation_energy_from_the_elements_in_mid_gap": {"about": "The guest comes from its element at 0 K, and any atom that it replaces returns to its own, so no compound limits their chemical potentials. The Fermi level is in the middle of HSE06's gap, and each method has its own lowest charge there. The elements have r²SCAN's structures and magnetic orders in each method, but for weak moments and moves worth under 0.05 eV, and any change that r²SCAN found in a larger supercell is added in each. Unless it's noted otherwise, the r²SCAN and rev-vdW-DF2 values are VASP's, shifted by our DFT code's difference from it on single points in r²SCAN. The HSE06 value comes from the same code and supercells as its levels, with no dispersion forces. The rev-vdW-DF2 value comes from single points in VASP on r²SCAN's structures and spins, at each charge within 0.5 eV of the lowest in r²SCAN. HSE06's and rev-vdW-DF2's formation energies haven't been checked against measurements.", "r²SCAN+rVV10": {"program": "VASP, shifted towards our DFT code", "charge": 0, "energy_eV": 2.09}, "HSE06": {"no_value": "It isn't settled in this method."}, "rev-vdW-DF2": {"program": "VASP, shifted towards our DFT code", "charge": 0, "energy_eV": 2.02}, "agreement": {"on_the_sign": "they agree", "spread_eV": 0.07, "spread_as_percent_of_the_mean_size": 3}}, "explaining_quantities": {"about": "These are for the first supercell, and the charges that came out stable, except those whose energy is only an estimate. Each functional relaxes from the last one's structure, and stops once it's predicted to gain under 8 meV more (16 in r²SCAN, after its first step), so distances may be a few hundredths of an Å off its own minimum, or still the last one's. One k-point can split bonds that should be equal, by as much as 6% for a soft centre in a narrow gap, and so a splitting of that size doesn't show a real distortion. A guest's move off its site may be false too. Orbitals are Kohn–Sham ones at the supercell's one k-point, which misses the band edges, and count from that functional's own valence-band top with no correction for the cell's charge, so they aren't transition levels. The nearest atoms needn't all be bonded.", "host_band_edges_on_r²SCAN+rVV10's_structure_with_the_mean_potentials_aligned": {"r²SCAN+rVV10": {"valence_band_top_eV": 0.0, "conduction_band_bottom_eV": 0.86}, "HSE06": {"valence_band_top_eV": -0.25, "conduction_band_bottom_eV": 0.94}}, "host_static_permittivity_in_r²SCAN_principal_values": [8.9, 20.4, 20.4], "r²SCAN+rVV10": {"moments_and_shares": "within VASP's atomic spheres", "nearest_atoms_of_the_replaced_atom_Å": {"Te": [2.71, 2.71, 2.72, 2.72, 2.72, 2.72]}, "by_charge": {"+2": {"is_settled": false, "nearest_atoms_Å": {"Te": [2.68, 2.68, 2.68, 2.68, 2.76, 2.76]}, "guest_off_its_site_Å": 0.27, "largest_move_of_a_host_atom_Å": 0.26, "the_cell's_moment_μB": 0, "highest_filled_orbital": {"eV": -0.14, "percent_on_the_guest": 0}, "lowest_empty_orbital": {"eV": 0.14, "percent_on_the_guest": 6}}, "+1": {"nearest_atoms_Å": {"Te": [2.68, 2.68, 2.68, 2.68, 2.74, 2.74]}, "guest_off_its_site_Å": 0.25, "largest_move_of_a_host_atom_Å": 0.25, "the_cell's_moment_μB": 1, "moment_on_the_guest_μB": 0.04, "highest_filled_orbital": {"eV": 0.11, "percent_on_the_guest": 6}, "lowest_empty_orbital": {"eV": 0.4, "percent_on_the_guest": 4}}, "0": {"is_settled": false, "nearest_atoms_Å": {"Te": [2.68, 2.68, 2.68, 2.68, 2.71, 2.71]}, "guest_off_its_site_Å": 0.07, "largest_move_of_a_host_atom_Å": 0.19, "the_cell's_moment_μB": 2, "moment_on_the_guest_μB": 0.07, "highest_filled_orbital": {"eV": 0.33, "percent_on_the_guest": 7}, "lowest_empty_orbital": {"eV": 0.61, "percent_on_the_guest": 5}}, "-1": {"is_settled": false, "nearest_atoms_Å": {"Te": [2.67, 2.67, 2.68, 2.68, 2.7, 2.7]}, "guest_off_its_site_Å": 0.1, "largest_move_of_a_host_atom_Å": 0.27, "the_cell's_moment_μB": 1, "moment_on_the_guest_μB": 0.02, "highest_filled_orbital": {"eV": 0.55, "percent_on_the_guest": 4}, "lowest_empty_orbital": {"eV": 1.04, "percent_on_the_guest": 6}}, "-2": {"is_settled": false, "nearest_atoms_Å": {"Te": [2.58, 2.6, 2.61, 2.62, 2.86], "Mo": [3.04, 3.05]}, "guest_off_its_site_Å": 0.74, "largest_move_of_a_host_atom_Å": 0.37, "the_cell's_moment_μB": 2, "moment_on_the_guest_μB": 0.05, "highest_filled_orbital": {"percent_on_the_guest": 6}, "lowest_empty_orbital": {"eV": 1.01, "percent_on_the_guest": 7}}}}, "HSE06": {"moments_and_shares": "Hirshfeld's and Voronoi's, in our DFT code", "nearest_atoms_of_the_replaced_atom_Å": {"Te": [2.7, 2.7, 2.71, 2.71, 2.71, 2.71]}, "by_charge": {"+2": {"is_settled": false, "nearest_atoms_Å": {"Te": [2.66, 2.66, 2.66, 2.66, 2.75, 2.75]}, "guest_off_its_site_Å": 0.3, "largest_move_of_a_host_atom_Å": 0.25, "the_cell's_moment_μB": 0, "highest_filled_orbital": {"eV": -0.16, "percent_on_the_guest": 0}, "lowest_empty_orbital": {"eV": 0.44, "percent_on_the_guest": 5}}, "+1": {"is_settled": false, "nearest_atoms_Å": {"Te": [2.66, 2.66, 2.66, 2.66, 2.73, 2.73]}, "guest_off_its_site_Å": 0.29, "largest_move_of_a_host_atom_Å": 0.28, "the_cell's_moment_μB": 1, "moment_on_the_guest_μB": 0.03, "highest_filled_orbital": {"eV": -0.11, "percent_on_the_guest": 4}, "lowest_empty_orbital": {"eV": 0.67, "percent_on_the_guest": 4}}, "0": {"is_settled": false, "nearest_atoms_Å": {"Te": [2.67, 2.67, 2.68, 2.68, 2.69, 2.69]}, "guest_off_its_site_Å": 0.04, "largest_move_of_a_host_atom_Å": 0.27, "the_cell's_moment_μB": 2, "moment_on_the_guest_μB": 0.02, "highest_filled_orbital": {"eV": 0.04, "percent_on_the_guest": 3}, "lowest_empty_orbital": {"eV": 0.86, "percent_on_the_guest": 3}}, "-1": {"is_settled": false, "nearest_atoms_Å": {"Te": [2.66, 2.66, 2.67, 2.67, 2.69, 2.69]}, "guest_off_its_site_Å": 0.1, "largest_move_of_a_host_atom_Å": 0.27, "the_cell's_moment_μB": 1, "moment_on_the_guest_μB": 0.01, "highest_filled_orbital": {"eV": 0.43, "percent_on_the_guest": 3}, "lowest_empty_orbital": {"eV": 1.28, "percent_on_the_guest": 3}}, "-2": {"is_settled": false, "nearest_atoms_Å": {"Te": [2.57, 2.59, 2.59, 2.61, 2.84], "Mo": [3.04, 3.04]}, "guest_off_its_site_Å": 0.76, "largest_move_of_a_host_atom_Å": 0.39, "the_cell's_moment_μB": 2, "moment_on_the_guest_μB": 0.03, "highest_filled_orbital": {"eV": 0.7, "percent_on_the_guest": 4}, "lowest_empty_orbital": {"eV": 1.43, "percent_on_the_guest": 4}}}}, "DD-RSH-CAM": {"moments_and_shares": "Hirshfeld's and Voronoi's, in our DFT code", "nearest_atoms_of_the_replaced_atom_Å": {"Te": [2.7, 2.7, 2.71, 2.71, 2.71, 2.71]}, "by_charge": {"+2": {"is_settled": false, "nearest_atoms_Å": {"Te": [2.67, 2.67, 2.67, 2.67, 2.76, 2.76]}, "guest_off_its_site_Å": 0.3, "largest_move_of_a_host_atom_Å": 0.26, "the_cell's_moment_μB": 0, "highest_filled_orbital": {"eV": -0.14, "percent_on_the_guest": 0}, "lowest_empty_orbital": {"eV": 0.44, "percent_on_the_guest": 5}}, "+1": {"is_settled": false, "nearest_atoms_Å": {"Te": [2.67, 2.67, 2.67, 2.67, 2.74, 2.74]}, "guest_off_its_site_Å": 0.28, "largest_move_of_a_host_atom_Å": 0.28, "the_cell's_moment_μB": 1, "moment_on_the_guest_μB": 0.03, "highest_filled_orbital": {"eV": -0.1, "percent_on_the_guest": 3}, "lowest_empty_orbital": {"eV": 0.66, "percent_on_the_guest": 4}}, "0": {"is_settled": false, "nearest_atoms_Å": {"Te": [2.68, 2.68, 2.69, 2.69, 2.69, 2.69]}, "guest_off_its_site_Å": 0.02, "largest_move_of_a_host_atom_Å": 0.26, "the_cell's_moment_μB": 2, "moment_on_the_guest_μB": 0.02, "highest_filled_orbital": {"eV": 0.03, "percent_on_the_guest": 2}, "lowest_empty_orbital": {"eV": 0.81, "percent_on_the_guest": 3}}, "-1": {"is_settled": false, "nearest_atoms_Å": {"Te": [2.66, 2.66, 2.67, 2.68, 2.69, 2.7]}, "guest_off_its_site_Å": 0.1, "largest_move_of_a_host_atom_Å": 0.27, "the_cell's_moment_μB": 1, "moment_on_the_guest_μB": 0.01, "highest_filled_orbital": {"eV": 0.39, "percent_on_the_guest": 4}, "lowest_empty_orbital": {"eV": 1.21, "percent_on_the_guest": 2}}, "-2": {"is_settled": false, "nearest_atoms_Å": {"Te": [2.58, 2.59, 2.6, 2.61, 2.85], "Mo": [3.05, 3.05]}, "guest_off_its_site_Å": 0.74, "largest_move_of_a_host_atom_Å": 0.37, "the_cell's_moment_μB": 2, "moment_on_the_guest_μB": 0.03, "highest_filled_orbital": {"eV": 0.66, "percent_on_the_guest": 3}, "lowest_empty_orbital": {"eV": 1.36, "percent_on_the_guest": 6}}}}}, "structure": {"host": {"relaxed_in": "r²SCAN+rVV10", "relaxed_by": "our DFT code", "cell": {"a": 3.542, "c": 14.181}, "sites": [["Mo", "2c", "1/3", "2/3", 0.25], ["Te", "4f", "1/3", "2/3", 0.6235]], "starting_structure": "a measured one from the Crystallography Open Database"}, "defect_in_r²SCAN+rVV10": {"supercell_vectors_Å": [[10.627, 0.0, 0.0], [5.313, 9.203, 0.0], [0.0, 0.0, 14.181]], "the_16_nearest_atoms_from_the_guest_by_charge_Å": {"+2, not settled": [["Te", -0.31, 2.02, -1.73], ["Te", 1.59, -1.28, 1.73], ["Te", -0.31, 2.02, 1.73], ["Te", 1.59, -1.28, -1.73], ["Te", -1.92, -1.12, 1.63], ["Te", -1.92, -1.12, -1.63], ["Mo", 1.51, 3.02, 0.0], ["Mo", 3.38, -0.21, 0.0], ["Mo", -2.17, 3.13, 0.0], ["Mo", 1.63, -3.45, 0.0], ["Mo", -3.88, -0.08, 0.0], ["Mo", -2.0, -3.34, 0.0], ["Te", 3.29, 1.9, -1.76], ["Te", 3.29, 1.9, 1.76], ["Te", -3.78, 1.91, 1.83], ["Te", -3.79, 1.92, -1.83]], "+1": [["Te", -0.27, 2.02, 1.74], ["Te", 1.62, -1.26, 1.72], ["Te", 1.62, -1.26, -1.73], ["Te", -0.27, 2.02, -1.74], ["Te", -1.9, -1.11, 1.62], ["Te", -1.9, -1.11, -1.63], ["Mo", 1.54, 3.04, 0.0], ["Mo", 3.43, -0.2, 0.0], ["Mo", -2.12, 3.14, 0.0], ["Mo", 1.67, -3.43, 0.0], ["Mo", -3.89, -0.12, 0.0], ["Mo", -2.02, -3.33, 0.0], ["Te", 3.31, 1.9, 1.76], ["Te", 3.31, 1.9, -1.76], ["Te", -3.75, 1.92, 1.8], ["Te", -3.75, 1.92, -1.8]], "0, not settled": [["Te", -0.06, 2.06, 1.71], ["Te", -0.06, 2.06, -1.72], ["Te", 1.76, -1.1, 1.7], ["Te", 1.76, -1.1, -1.7], ["Te", -1.85, -1.08, 1.65], ["Te", -1.85, -1.08, -1.65], ["Mo", 1.73, 3.2, 0.0], ["Mo", 3.66, -0.13, 0.0], ["Mo", -1.86, 3.2, 0.0], ["Mo", 1.8, -3.25, 0.0], ["Mo", -1.89, -3.28, 0.0], ["Mo", -3.79, -0.07, 0.0], ["Te", 3.48, 1.99, 1.74], ["Te", 3.48, 1.99, -1.74], ["Te", -3.57, 2.0, 1.78], ["Te", -3.57, 2.0, -1.78]], "-1, not settled": [["Te", -0.05, 2.04, -1.73], ["Te", -0.04, 2.04, 1.73], ["Te", 1.77, -1.12, -1.67], ["Te", 1.77, -1.13, 1.68], ["Te", -1.83, -1.12, -1.64], ["Te", -1.83, -1.12, 1.64], ["Mo", 1.72, 3.19, 0.0], ["Mo", -1.8, 3.21, 0.0], ["Mo", 3.74, -0.21, 0.0], ["Mo", 1.79, -3.3, 0.0], ["Mo", -1.85, -3.33, 0.0], ["Mo", -3.82, -0.18, 0.0], ["Te", 3.46, 1.94, 1.73], ["Te", 3.46, 1.94, -1.73], ["Te", -3.53, 1.94, 1.74], ["Te", -3.53, 1.94, -1.74]], "-2, not settled": [["Te", -1.97, -0.35, -1.64], ["Te", 1.97, -0.39, -1.66], ["Te", -1.81, -0.21, 1.86], ["Te", 1.81, -0.26, 1.88], ["Te", -0.03, 2.56, -1.27], ["Mo", 1.88, -2.39, 0.16], ["Mo", -1.89, -2.38, 0.18], ["Te", -0.04, 2.95, 2.2], ["Te", -0.01, -3.39, -1.57], ["Mo", 3.79, 0.57, 0.19], ["Te", 0.0, -3.34, 1.94], ["Mo", -3.8, 0.67, 0.18], ["Mo", -1.8, 3.92, 0.31], ["Mo", 1.7, 3.97, 0.3], ["Te", 3.44, 2.74, -1.48], ["Te", -3.52, 2.78, -1.53]]}}}, "notes": {"on all the methods": ["Charges from +2 to −4 were calculated, in a supercell of 54 atoms whose images lie 10.6 Å apart. There, at one mean-value k-point, away from Γ, VASP relaxed 103 defect structures with PBEsol, and then, with r²SCAN+rVV10, the best at each charge that the defect held. A relaxation stops, often at its first step in the second functional, once it is predicted to gain under 4 meV more in the first or 8 meV in the second (16 after its first step), and that gain is counted. One that runs out of steps may have up to 50 meV left. The size correction (after Kumagai and Oba) uses a static permittivity of 9 to 20 by axis. That correction takes the crystal as uniform, and served for the search's comparisons of sites, structures and spins in PBEsol and r²SCAN+rVV10, and for relaxation energies. For the formation energies and levels it was then replaced, in each functional and supercell, by a like correction for a Gaussian charge in a stack of dielectric slabs, one for each layer, with 0.5 Å of vacuum between them and the same overall permittivities. That includes a dipole across the nearest gap between layers, whose size was matched to the far atoms' potentials. None of the tests against measurements used the slabs. Of the structures in PBEsol, 56 began from random distortions, at charges of +2, +1, 0, −1, −2 and −3. Where PBEsol left other forms near the best there, the lowest few were relaxed in r²SCAN+rVV10 too. Last, six in PBEsol began from the best structure of a nearby charge. That stage found no clearly lower state that is counted. Since the first supercell's size can decide between close structures, three more of them, at charges of +1, 0 and −1, were relaxed in r²SCAN+rVV10 in a larger one too. No clearly lower state came of that.", "Only the nearest neighbours are listed, so longer bonds may be left out.", "Every value leaves out spin–orbit coupling, which in r²SCAN+rVV10 hardly changes the host's gap.", "The host was relaxed with its symmetry kept. On a coarser k-mesh that both codes took, VASP's gap with the supercell's PAW files differs from our DFT code's in HSE06 by −0.004 eV (−0.3%), and in DD-RSH-CAM by +0.008 eV (+0.7%).", "DD-RSH-CAM's share of exact exchange comes from the electronic permittivity in r²SCAN, and wasn't made self-consistent. Fitted to the screening in the random-phase approximation on r²SCAN's bands, its inverse range is 1.32 Å⁻¹.", "The search can still miss a lower structure. In 91 settled defects of a random sample, twelve further random starting structures at each charge that they held lowered the least energy at some Fermi level by over 0.1 eV in 11, in r²SCAN's first supercell. The median of those falls was 0.4 eV (17% of the gap), and the largest 1.9 eV. Counting unstable charges too, 27 of 424 states fell by over 0.1 eV. This record's values include no such further random structures.", "To scale any error here, 0.1 eV is 8.4% of this crystal's gap in HSE06. The tests and other runs of ours that the methods' notes cite mostly used earlier builds of the programs."], "on r²SCAN+rVV10": ["Aligned by the mean electrostatic potential, HSE06's valence-band top lies 0.25 eV below r²SCAN+rVV10's, and its conduction-band bottom 0.08 eV above r²SCAN+rVV10's, whose gap is 0.86 eV with the supercell's settings. Unless it is said below, a deep level stays put while those edges move, so its depth changes by that edge's shift.", "With r²SCAN+rVV10, VASP also relaxed the states that are stable or nearly so in a larger supercell, of 114 atoms whose images lie 15.4 Å apart, and corrected them likewise. That changed their energies by +0.32 eV at +1, +0.20 eV at 0, +0.14 eV at −1, −0.01 eV at −2 and −0.05 eV at −3. In that cell they and the perfect crystal were last relaxed with four k-points in place of one, which by itself changed their energies by up to 0.04 eV. One more state was run in that cell, but at a charge of +2, a filled level lies too near an empty one there to be sure that it holds its electrons, so its energy is less sure. The results include those changes, while the structures and the relaxation that follows a capture are the first cell's. Any other charge takes the change of the nearest one that was repeated. Counting from the valence-band top, the first cell alone gave (+2/+1) at 0.33 eV; (+1/0) at 0.57 eV; (0/−1) at 0.84 eV; (−1/−2) at 1.17 eV. Not all of that is settled. A still larger cell might move (+1/0), (−1/−2) and the formation energy by up to as much again, either way.", "Where one more hole or electron leaves the structure and the other spins much as they were, the number of such carriers that are taken to move with their band edge grows by at most one, and beyond the stable charges it doesn't fall. ", "At a charge of −2, with two unpaired electrons and 73% of the atoms' spin on four Mo, it has 5 Te at 2.58 to 2.86 Å and 2 Mo at 3.04 Å, where Mo had 6 Te at 2.72 Å (of which 1 Te is now 3.68 Å away), and lies 0.7 Å off the site. At a charge of −1, with one unpaired electron and 61% of the atoms' spin on three Mo, it has 6 Te at 2.67 to 2.70 Å, where Mo had 6 Te at 2.72 Å. At a charge of 0, with two unpaired electrons and 73% of the atoms' spin on four Mo, it has 6 Te at 2.68 to 2.71 Å, where Mo had 6 Te at 2.72 Å. At a charge of +1, with one unpaired electron and 61% of the atoms' spin on three Mo, it has 6 Te at 2.68 to 2.74 Å, where Mo had 6 Te at 2.72 Å, and lies 0.3 Å off the site. At a charge of +2, it has 6 Te at 2.68 to 2.76 Å, where Mo had 6 Te at 2.72 Å, and lies 0.3 Å off the site.", "At a charge of +1 the defect can capture an electron from the conduction-band bottom, which frees 0.74 eV. The atoms then move, by 4.0 amu^½ Å in mass-weighted distance, and give 0.15 eV to phonons, so the emission peaks at 0.59 eV. By the forces that set off that motion, the phonons' mean energy is 14 meV, and so the Huang–Rhys factor is 10. That makes the band 0.11 eV wide at half its height in the cold, and 0.21 eV at 300 K. The two states' parabolas cross 0.60 eV up, which is the classical barrier to capture without light. Any error in HSE06's gap passes into these energies. Stiff modes rule the phonons' mean energy, so the Huang–Rhys factor is a lower bound. This isn't the light of a transition within Pd's own d or f shells, which wasn't calculated. In our tests of an earlier version of this method in GaN, emission peaks were 0.15 to 0.9 eV too low, or 4 to 26% of its gap. This capture's relaxation rests on one k-point in the first supercell, and has no usable check on more. ", "Each layer's mean position in its plane was held, since in a supercell one defect can make whole layers slide, as it couldn't in a large crystal. Where Pd has a partly filled d or f shell, its levels are less sure, since r²SCAN misplaces such a shell. The spin isn't settled, since in the first supercell, with no unpaired electrons the charge of 0 lies only about 0.12 eV higher than with two; and with three unpaired electrons the charge of −1 lies only about 0.06 eV higher than with one; and with no unpaired electrons the charge of −2 lies only about 0.03 eV higher than with two. That near the conduction-band bottom, and at so high a charge, (−1/−2) may not lie in the gap at all, given the error of the correction for the cell's size.", "At a charge of +2 the larger supercell gave no usable energy for its lowest state, so that charge's energy and levels aren't settled. Whether a charge more positive than +1 is stable isn't known, since that turns on an energy that this method can't give.", "These numbers aren't settled, and are only for information. With the Fermi level at the valence-band top, the formation energy came out at 1.44 eV at a charge of +2. Counted from the valence-band top, the runs put the level (+2/+1) at 0.33 eV.", "At a charge of −4, where it isn't stable, the last carriers may be the band's own, which only so small a cell holds near the defect. The charge −1 is stable by only 0.12 eV, which is within this method's error, so it may not be stable at all.", "The chemical potentials rest on energies at 0 K in r²SCAN+rVV10, by our DFT code, of the elements, the host and any competing phases, each relaxed within its symmetry and searched for lower magnetic states in small cells. Those phases were picked from lists of known and predicted crystals by earlier calculations and learned potentials' estimates, so one may have been missed. Unmeasured cells that seem to be only the host with a little of the guest weren't counted.", "The formation energy depends only on the difference between the two chemical potentials, and other pairs may give the same."], "on HSE06": ["Our DFT code then relaxed the perfect cell and ten of the defect's structures in HSE06, on the same lattice but without dispersion forces. The perfect cell's atoms moved by up to 0.02 Å, which gained 0.14 eV, and the defect's structures were given the same moves beforehand. The valence-band top and the gap of 1.21 eV are HSE06's by our DFT code for the crystal's own cell, whose atoms were relaxed likewise, but on a k-mesh and with its symmetry kept. That widened the gap by 0.02 eV.", "The study in r²SCAN has these doubts. At a charge of +2 the larger supercell gave no usable energy for its lowest state, so that charge's energy and levels aren't settled. Whether a charge more positive than +1 is stable isn't known, since that turns on an energy that this method can't give. The hybrid started only from its structures, so a level beside a charge of +2 isn't settled here either.", "At each structure's end our DFT code searched for a lower electronic state, with the net spin free. The atoms were held in that search, so it can miss a state that is lower only once they have moved. At a charge of +2 the state that counts is that search's, with opposed moments and no net spin, and lies 0.04 eV below the state with no net spin from which the search began, which is part of its gain on relaxing. At a charge of −1 it found a state 0.05 eV lower, with a net moment of 1.0 μB, which isn't counted, since the host's atoms take moments in it. At a charge of −3 it found a state 0.03 eV lower, with a net moment of 3.0 μB, which isn't counted, since the host's atoms take moments in it. At a charge of −4 it found a state 0.40 eV lower, with a net moment of 0.0 μB, which isn't counted, since the host's atoms take moments in it.", "With r²SCAN+rVV10, VASP also relaxed the states that are stable or nearly so in a larger supercell, of 114 atoms whose images lie 15.4 Å apart, and corrected them likewise. That changed their energies by +0.32 eV at +1, +0.20 eV at 0, +0.14 eV at −1, −0.01 eV at −2 and −0.05 eV at −3. In that cell they and the perfect crystal were last relaxed with four k-points in place of one, which by itself changed their energies by up to 0.04 eV. One more state was run in that cell, but at a charge of +2, a filled level lies too near an empty one there to be sure that it holds its electrons, so its energy is less sure. HSE06 wasn't run in that cell, and its energies at those charges are given the same changes. A still larger cell might move a level by up to as much again, either way. Any other charge takes the change of the nearest one that was repeated.", "As the Fermi level rises through the gap, the defect's charge seems to go from +2 to +1, then 0, then −1, then −2. (+2/+1) isn't settled, and came out 0.18 eV above the valence-band top and 1.03 eV below the conduction-band bottom. (+1/0) isn't settled, and came out 0.27 eV above the valence-band top and 0.94 eV below the conduction-band bottom. (0/−1) isn't settled, and came out 0.63 eV above the valence-band top and 0.58 eV below the conduction-band bottom. (−1/−2) isn't settled, and came out 0.93 eV above the valence-band top and 0.28 eV below the conduction-band bottom.", "Counting from the valence-band top, the study from r²SCAN+rVV10's energies, in HSE06's gap of 1.19 eV on r²SCAN's structure, has (+2/+1) at 0.33 eV; (+1/0) at 0.45 eV; (0/−1) at 0.78 eV; (−1/−2) at 1.02 eV. Not all of that study's levels are settled.", "At a charge of −2, with two unpaired electrons and 76% of the atoms' spin on four Mo, it has 5 Te at 2.57 to 2.84 Å and 2 Mo at 3.04 Å, where Mo had 6 Te at 2.71 Å (of which 1 Te is now 3.73 Å away), and lies 0.8 Å off the site. At a charge of −1, with one unpaired electron and 90% of the atoms' spin on six Mo, it has 6 Te at 2.66 to 2.69 Å, where Mo had 6 Te at 2.71 Å. At a charge of 0, with two unpaired electrons and 80% of the atoms' spin on six Mo, it has 6 Te at 2.68 Å, where Mo had 6 Te at 2.71 Å. At a charge of +1, with one unpaired electron and 63% of the atoms' spin on three Mo, it has 6 Te at 2.66 to 2.73 Å, where Mo had 6 Te at 2.71 Å, and lies 0.3 Å off the site. At a charge of +2, it has 6 Te at 2.66 to 2.75 Å, where Mo had 6 Te at 2.71 Å, and lies 0.3 Å off the site.", "The defect's own relaxation in HSE06 gained 0.05 eV at +2, 0.04 eV at +1, 0.06 eV at 0, 0.02 eV at −1, 0.02 eV at −2, 0.03 eV at −3 and 0.01 eV at −4.", "The following capture's numbers are only for information, and aren't settled, since its level isn't. At a charge of −1 the defect can capture a hole from the valence-band top, which frees 0.63 eV. The atoms then move, by 3.1 amu^½ Å in mass-weighted distance, and give 0.09 eV to phonons, so the emission peaks at 0.53 eV. By the forces that set off that motion, the phonons' mean energy is 13 meV, and so the Huang–Rhys factor is 7.5. That makes the band 0.08 eV wide at half its height in the cold, and 0.17 eV at 300 K. The two states' parabolas cross 0.75 eV up, which is the classical barrier to capture without light. Any error in HSE06's gap passes into these energies.", "Each layer's mean position in its plane was held, since in a supercell one defect can make whole layers slide, as it couldn't in a large crystal. Where Pd has a partly filled d or f shell, its levels are less sure, since its starting structures and spins come from semilocal functionals, and a hybrid too can misplace such a shell. That near the valence-band top, and at so high a charge, (+2/+1) may not lie in the gap at all, given the error of the correction for the cell's size. That near the conduction-band bottom, and at so high a charge, (−1/−2) may not lie in the gap at all, given the error of the correction for the cell's size."], "on DD-RSH-CAM": ["Our DFT code then relaxed the perfect cell and ten of the defect's structures in DD-RSH-CAM, on the same lattice but without dispersion forces. The perfect cell's atoms moved by up to 0.02 Å, which gained 0.09 eV, and the defect's structures were given the same moves beforehand. The valence-band top and the gap of 1.14 eV are DD-RSH-CAM's by our DFT code for the crystal's own cell, whose atoms were relaxed likewise, but on a k-mesh and with its symmetry kept. That widened the gap by 0.01 eV. DD-RSH-CAM's share of exact exchange falls from 100% at short range to 6% at long range, which is the inverse of the crystal's electronic permittivity, and is half way between at 0.4 Å. Where a band edge is made of d levels whose shell isn't full, DD-RSH-CAM's gap can be far too wide: by 1 to 3 eV in the monoxides from MnO to NiO (Liu et al., 2020, J. Phys.: Condens. Matter 32, 015502). In our tests it is 0.7 eV too wide in TiO₂, whose shell is empty, and in LiCoO₂, whose cobalt has no moment, it is 6.5 eV where HSE06 gives 4.2.", "The study in r²SCAN has these doubts. At a charge of +2 the larger supercell gave no usable energy for its lowest state, so that charge's energy and levels aren't settled. Whether a charge more positive than +1 is stable isn't known, since that turns on an energy that this method can't give. The hybrid started only from its structures, so a level beside a charge of +2 isn't settled here either.", "At each structure's end our DFT code searched for a lower electronic state, with the net spin free. The atoms were held in that search, so it can miss a state that is lower only once they have moved. At a charge of +2 the state that counts is that search's, with opposed moments and no net spin, and lies 0.06 eV below the state with no net spin from which the search began, which is part of its gain on relaxing. At a charge of −1 it found a state 0.05 eV lower, with a net moment of 1.0 μB, which isn't counted, since the host's atoms take moments in it. At a charge of −4 it found a state 0.50 eV lower, with a net moment of 0.0 μB, which isn't counted, since the host's atoms take moments in it.", "With r²SCAN+rVV10, VASP also relaxed the states that are stable or nearly so in a larger supercell, of 114 atoms whose images lie 15.4 Å apart, and corrected them likewise. That changed their energies by +0.32 eV at +1, +0.20 eV at 0, +0.14 eV at −1, −0.01 eV at −2 and −0.05 eV at −3. In that cell they and the perfect crystal were last relaxed with four k-points in place of one, which by itself changed their energies by up to 0.04 eV. One more state was run in that cell, but at a charge of +2, a filled level lies too near an empty one there to be sure that it holds its electrons, so its energy is less sure. DD-RSH-CAM wasn't run in that cell, and its energies at those charges are given the same changes. A still larger cell might move a level by up to as much again, either way. Any other charge takes the change of the nearest one that was repeated.", "As the Fermi level rises through the gap, the defect's charge seems to go from +2 to +1, then 0, then −1, then −2. (+2/+1) isn't settled, and came out 0.16 eV above the valence-band top and 0.98 eV below the conduction-band bottom. (+1/0) isn't settled, and came out 0.22 eV above the valence-band top and 0.92 eV below the conduction-band bottom. (0/−1) isn't settled, and came out 0.59 eV above the valence-band top and 0.55 eV below the conduction-band bottom. (−1/−2) isn't settled, and came out 0.91 eV above the valence-band top and 0.23 eV below the conduction-band bottom.", "Counting from the valence-band top, the study from r²SCAN+rVV10's energies, in HSE06's gap of 1.2 eV, has (+2/+1) at 0.33 eV; (+1/0) at 0.45 eV; (0/−1) at 0.78 eV; (−1/−2) at 1.02 eV. That puts (+2/+1) 0.86 eV, (+1/0) 0.74 eV, (0/−1) 0.40 eV and (−1/−2) 0.17 eV below HSE06's conduction-band bottom. Not all of that study's levels are settled.", "At a charge of −2, with two unpaired electrons and 73% of the atoms' spin on four Mo, it has 5 Te at 2.58 to 2.85 Å and 2 Mo at 3.05 Å, where Mo had 6 Te at 2.71 Å (of which 1 Te is now 3.70 Å away), and lies 0.7 Å off the site. At a charge of −1, with one unpaired electron and 88% of the atoms' spin on six Mo, it has 6 Te at 2.66 to 2.70 Å, where Mo had 6 Te at 2.71 Å. At a charge of 0, with two unpaired electrons and 79% of the atoms' spin on six Mo, it has 6 Te at 2.69 Å, where Mo had 6 Te at 2.71 Å. At a charge of +1, with one unpaired electron and 68% of the atoms' spin on four Mo, it has 6 Te at 2.67 to 2.74 Å, where Mo had 6 Te at 2.71 Å, and lies 0.3 Å off the site. At a charge of +2, it has 6 Te at 2.67 to 2.76 Å, where Mo had 6 Te at 2.71 Å, and lies 0.3 Å off the site.", "The defect's own relaxation in DD-RSH-CAM gained 0.07 eV at +2, 0.04 eV at +1, 0.06 eV at 0, 0.03 eV at −1, 0.02 eV at −2, 0.05 eV at −3 and 0.01 eV at −4.", "The following capture's numbers are only for information, and aren't settled, since its level isn't. At a charge of −1 the defect can capture a hole from the valence-band top, which frees 0.59 eV. The atoms then move, by 2.8 amu^½ Å in mass-weighted distance, and give 0.09 eV to phonons, so the emission peaks at 0.50 eV. By the forces that set off that motion, the phonons' mean energy is 13 meV, and so the Huang–Rhys factor is 6.9. That makes the band 0.08 eV wide at half its height in the cold, and 0.16 eV at 300 K. The two states' parabolas cross 0.69 eV up, which is the classical barrier to capture without light. Any error in DD-RSH-CAM's gap passes into these energies.", "Each layer's mean position in its plane was held, since in a supercell one defect can make whole layers slide, as it couldn't in a large crystal. Where Pd has a partly filled d or f shell, its levels are less sure, since its starting structures and spins come from semilocal functionals, and a hybrid too can misplace such a shell. That near the valence-band top, and at so high a charge, (+2/+1) may not lie in the gap at all, given the error of the correction for the cell's size. That near the conduction-band bottom, and at so high a charge, (−1/−2) may not lie in the gap at all, given the error of the correction for the cell's size."]}, "run_times": ["HSE06 single point, with a search for lower states, in our DFT code, 2 runs (54 atoms): 1,661 to 1,924 s each on 8 vCPUs (Intel Xeon).", "HSE06 relaxation, with a search for lower states, in our DFT code, 12 runs (54 atoms): 544 to 10,725 s each on 8 vCPUs (AMD EPYC, Intel Xeon).", "HSE06 band edges of the host in our DFT code, 2 runs (6 atoms): 15 to 16 s each on 16 vCPUs (AMD EPYC, Intel Xeon).", "HSE06 relaxation of the host's own cell in our DFT code (6 atoms): 12 s on 8 vCPUs (AMD EPYC).", "DD-RSH-CAM single point, with a search for lower states, in our DFT code, 2 runs (54 atoms): 1,294 to 3,793 s each on 8 vCPUs (Intel Xeon).", "DD-RSH-CAM relaxation, with a search for lower states, in our DFT code, 11 runs (54 atoms): 1,192 to 10,490 s each on 8 vCPUs (AMD EPYC, Intel Xeon).", "DD-RSH-CAM band edges of the host in our DFT code, 2 runs (6 atoms): 11 to 21 s each on 16 vCPUs (AMD EPYC).", "DD-RSH-CAM relaxation of the host's own cell in our DFT code (6 atoms): 12 s on 8 vCPUs (AMD EPYC).", "HSE06 single point of a reference in our DFT code, 2 runs (1 atoms): 12 to 25 s each on 8 vCPUs (AMD EPYC).", "r²SCAN+rVV10 single point, with a search for lower states, in our DFT code, 6 runs (54 atoms): 200 to 1,456 s each on 8 vCPUs (AMD EPYC, Intel Xeon).", "r²SCAN+rVV10 single point of a reference in our DFT code, 2 runs (1 atoms): 4 s each on 8 vCPUs (AMD EPYC).", "G₀W₀ of the host in our DFT code (6 atoms): 19 s on 16 vCPUs (AMD EPYC).", "G₀W₀ of a doped supercell in our DFT code (54 atoms): 560 s on 16 vCPUs (Intel Xeon)."]}